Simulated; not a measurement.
{"material": "amorphous Y₀.₇P₀.₃O₁.₈ on monolayer WSe₂", "family": "amorphous insulators on monolayer channels", "design": {"channel": "WSe2", "host": "Y", "guest": "P", "share": 0.3, "nitrogen": 0}, "what": "one periodic stack of amorphous Y₀.₇P₀.₃O₁.₈ and monolayer WSe₂, with two interfaces", "formula": "W12Y31H8O83P13Se24", "method": "A stack is periodic, with one perfect trigonal prismatic sheet of 12 formula units between the two faces of a film of the insulator. The film was melted and quenched alone by the learned potential PET-MAD, with every mass set to 25 u, and four hydrogens on each face, which extra anions balance (two H₂O in an oxide). Restraints kept it within 21 Å, the anions apart, and each hydrogen on an anion near its face. That potential, with D3's dispersion, laid the sheet on the film and set the stack's height. Then r²SCAN+rVV10 relaxed its atoms for up to about eight steps at Γ, and r²SCAN at one other k-point lined up the sheet and the film's middle by the potentials at their atoms. The insulator's edges are medians over 6 cells of the glass alone, which PET-MAD quenched and r²SCAN relaxed. They are from PBE0 with 1/ε∞ of exact exchange, in one snapshot of PET-MAD's zero-point and 300 K vibrations. The sheet is cut from the 2H crystal, as r²SCAN+rVV10 relaxes that. Its edges are the free sheet's in HSE06, each moved as spin–orbit coupling moves r²SCAN's. The code is our DFT code, but for the crystal, the spin–orbit shifts and the glass's ε∞, which are VASP's.", "check_against_measurements": {"summary": "This method failed its check, against 20 barriers for holes by photoemission on MoS₂ and WS₂ of one or more layers. A change of insulator was 1.31 eV off (root mean square), where 0.5 was allowed and predicting no change gives 1.28. The values were 1.0 eV off, and the worst, one each of TiO₂ and ZnO, 2.5 eV. Three changes of channel on silica were 0.95 eV off, against 0.57. Six conduction edges by internal photoemission were from 0.4 eV too low to 1.4 eV too high. These figures are from before hydrogen was tethered to the anions in the melt. The channel's gap, which the barrier for electrons subtracts, is unchecked, as are the density, the permittivity and the bonds.", "properties": {}}, "caveats": ["The barriers rest on the dipoles of the film's faces, which the potential and the assumed amount of hydrogen set, and the standard errors leave that out. The potential feels no long-range field, and nothing keeps a film unpolarised. So a stack's barriers are for the film's middle, between faces whose own can differ by 2 eV. An insulator that is grown on a sheet may meet it quite differently, and its screening of the sheet's gap isn't included.", "A stack has a gap if r²SCAN gives it over 0.3 eV at its one k-point. The others are averaged in, and the mean is unsound if they are the majority.", "By our own rule, a cell is partly crystallised if its cations' strongest Bragg peak is over half a perfect crystal's. Glassy ones have 0.15 to 0.4 of it, and some lie between.", "The hybrid's gaps of these glasses can miss those of real films by about 2 eV either way. Silica's is 9.9 eV against a measured 8.9 (Afanas'ev and Stesmans, 2000).", "The quick quench leaves defects in some films, such as molecules of water, or silicon with under four anions."], "this_stack": {"electron_barrier_ev": 2.402, "hole_barrier_ev": 2.895, "r2scan_gap_at_one_k_point_ev": 2.216}, "mean_of_all_stacks": {"electron_barrier_ev": 3.003, "hole_barrier_ev": 2.295, "percent_with_a_gap": 81.25}, "partly_crystallised": false, "strongest_bragg_peak_of_the_cations": 0.173, "closest_pair_across_without_hydrogen": {"atoms": "Se–O", "angstrom": 2.74}, "hydrogens_on_no_anion": 0, "oxygens_with_two_or_more_hydrogens": 0, "quench_ps": 14.4, "structure_from_learned_potential": {"lattice_angstrom": [[11.424, 0.0, 0.0], [-5.712, 9.894, 0.0], [0.0, 0.0, 24.441]], "sites_fractional": [["W", 0.1538, 0.6511, 0.0603], ["Se", 0.8225, 0.3181, 0.9914], ["Se", 0.8215, 0.3198, 0.1278], ["W", 0.3228, 0.9861, 0.0591], ["Se", 0.9892, 0.6523, 0.9911], ["Se", 0.9875, 0.6533, 0.1275], ["W", 0.1553, 0.1536, 0.0596], ["Se", 0.8207, 0.8196, 0.9912], ["Se", 0.8187, 0.8164, 0.1256], ["W", 0.3212, 0.4861, 0.0606], ["Se", 0.9875, 0.1531, 0.9923], ["Se", 0.9878, 0.151, 0.128], ["W", 0.4874, 0.8182, 0.0599], ["Se", 0.1549, 0.4852, 0.9921], ["Se", 0.1547, 0.4859, 0.129], ["W", 0.4882, 0.3196, 0.0595], ["Se", 0.1559, 0.9867, 0.991], ["Se", 0.156, 0.9857, 0.1259], ["W", 0.6525, 0.6507, 0.0583], ["Se", 0.3217, 0.3212, 0.9925], ["Se", 0.3218, 0.3187, 0.1282], ["W", 0.8201, 0.9862, 0.0597], ["Se", 0.4859, 0.6514, 0.9912], ["Se", 0.4893, 0.6528, 0.1276], ["W", 0.6551, 0.1527, 0.0597], ["Se", 0.3198, 0.816, 0.9924], ["Se", 0.3211, 0.8199, 0.1277], ["W", 0.8227, 0.4857, 0.0588], ["Se", 0.4894, 0.1539, 0.9916], ["Se", 0.4879, 0.1525, 0.1276], ["W", 0.9885, 0.8186, 0.0588], ["Se", 0.6549, 0.485, 0.9906], ["Se", 0.6564, 0.486, 0.1262], ["W", 0.9885, 0.3195, 0.0604], ["Se", 0.6533, 0.9851, 0.9916], ["Se", 0.6541, 0.9857, 0.1279], ["Y", 0.8572, 0.1601, 0.5861], ["Y", 0.3224, 0.0352, 0.4421], ["O", 0.8831, 0.5254, 0.6794], ["P", 0.5615, 0.6595, 0.7912], ["O", 0.8619, 0.2863, 0.656], ["O", 0.4979, 0.0406, 0.4896], ["O", 0.0552, 0.6898, 0.3499], ["Y", 0.8782, 0.7074, 0.7001], ["O", 0.248, 0.2306, 0.6933], ["Y", 0.8914, 0.2101, 0.837], ["O", 0.4698, 0.2893, 0.6541], ["P", 0.627, 0.6712, 0.6143], ["Y", 0.3597, 0.6345, 0.7028], ["P", 0.7519, 0.5569, 0.487], ["O", 0.0368, 0.1395, 0.8677], ["Y", 0.3669, 0.4082, 0.6104], ["O", 0.6061, 0.5095, 0.499], ["O", 0.7336, 0.3866, 0.764], ["O", 0.8979, 0.0949, 0.769], ["O", 0.8464, 0.3905, 0.8501], ["O", 0.3244, 0.4506, 0.5286], ["O", 0.8113, 0.6239, 0.3489], ["O", 0.0572, 0.4532, 0.4419], ["Y", 0.4079, 0.4094, 0.4502], ["P", 0.4863, 0.0671, 0.3165], ["O", 0.7368, 0.9715, 0.856], ["O", 0.1384, 0.5508, 0.287], ["O", 0.3267, 0.8865, 0.7768], ["O", 0.4312, 0.2278, 0.7531], ["O", 0.6008, 0.5806, 0.2423], ["O", 0.1379, 0.6489, 0.569], ["Y", 0.5163, 0.9456, 0.8142], ["O", 0.9559, 0.9194, 0.7233], ["O", 0.0122, 0.1408, 0.5192], ["O", 0.9428, 0.188, 0.3596], ["Y", 0.0378, 0.4929, 0.634], ["O", 0.1753, 0.1079, 0.2683], ["O", 0.3679, 0.6941, 0.3634], ["Y", 0.8709, 0.3761, 0.4859], ["Y", 0.9894, 0.8283, 0.3996], ["O", 0.6712, 0.1706, 0.8169], ["O", 0.857, 0.9371, 0.419], ["O", 0.3899, 0.7069, 0.2498], ["O", 0.413, 0.8475, 0.6654], ["Y", 0.1762, 0.8557, 0.839], ["Y", 0.0899, 0.0174, 0.6502], ["O", 0.7589, 0.4656, 0.4418], ["P", 0.6476, 0.0983, 0.4973], ["O", 0.9802, 0.9121, 0.2178], ["Y", 0.1986, 0.5391, 0.5106], ["O", 0.3866, 0.9576, 0.8792], ["O", 0.2954, 0.2237, 0.8777], ["O", 0.3406, 0.7276, 0.4639], ["O", 0.8272, 0.7089, 0.4705], ["O", 0.963, 0.8081, 0.8716], ["O", 0.2905, 0.0475, 0.6814], ["Y", 0.0467, 0.1419, 0.4243], ["O", 0.6288, 0.1194, 0.34], ["O", 0.5515, 0.1066, 0.667], ["O", 0.4579, 0.9756, 0.2674], ["O", 0.2002, 0.2, 0.5894], ["O", 0.6958, 0.9991, 0.5167], ["O", 0.215, 0.4428, 0.6603], ["O", 0.4489, 0.2491, 0.4176], ["O", 0.2826, 0.4015, 0.2868], ["O", 0.0667, 0.9718, 0.5572], ["O", 0.14, 0.0324, 0.8157], ["Y", 0.6979, 0.3269, 0.6729], ["Y", 0.7413, 0.0026, 0.3567], ["O", 0.3734, 0.9762, 0.3594], ["O", 0.7293, 0.7573, 0.6596], ["O", 0.9913, 0.8922, 0.3139], ["P", 0.1717, 0.1696, 0.8409], ["O", 0.996, 0.373, 0.5548], ["Y", 0.3051, 0.2398, 0.3352], ["Y", 0.4444, 0.3708, 0.8172], ["Y", 0.9066, 0.9243, 0.8158], ["O", 0.1734, 0.8873, 0.2566], ["Y", 0.6951, 0.817, 0.4774], ["O", 0.5551, 0.5895, 0.845], ["P", 0.9173, 0.5889, 0.3224], ["O", 0.0448, 0.8051, 0.6409], ["O", 0.1279, 0.8481, 0.4674], ["O", 0.0376, 0.7452, 0.7628], ["O", 0.9565, 0.1042, 0.651], ["Y", 0.0752, 0.2655, 0.7193], ["Y", 0.8064, 0.7462, 0.2654], ["O", 0.7359, 0.1742, 0.4466], ["O", 0.6118, 0.5311, 0.6146], ["O", 0.1171, 0.6407, 0.8498], ["O", 0.1631, 0.6183, 0.7093], ["Y", 0.2644, 0.7796, 0.2973], ["Y", 0.4799, 0.6104, 0.307], ["Y", 0.0756, 0.4053, 0.3562], ["O", 0.843, 0.5485, 0.533], ["Y", 0.9896, 0.5325, 0.7757], ["O", 0.5997, 0.3353, 0.8525], ["P", 0.554, 0.9767, 0.6713], ["O", 0.4968, 0.6427, 0.4346], ["O", 0.8729, 0.4418, 0.3387], ["Y", 0.6334, 0.3682, 0.3646], ["Y", 0.0399, 0.76, 0.5452], ["Y", 0.2163, 0.8301, 0.7021], ["O", 0.6767, 0.7509, 0.5618], ["O", 0.4829, 0.6446, 0.6303], ["O", 0.5006, 0.452, 0.3554], ["O", 0.1602, 0.0525, 0.3909], ["O", 0.6807, 0.8131, 0.3093], ["O", 0.5693, 0.8758, 0.4172], ["O", 0.909, 0.613, 0.2617], ["O", 0.2127, 0.279, 0.796], ["P", 0.4374, 0.7365, 0.4197], ["Y", 0.7882, 0.956, 0.7012], ["P", 0.1299, 0.1207, 0.5378], ["O", 0.7103, 0.7574, 0.7736], ["O", 0.2216, 0.3375, 0.3979], ["O", 0.2313, 0.1591, 0.4912], ["P", 0.3656, 0.1991, 0.697], ["O", 0.4857, 0.5429, 0.7483], ["P", 0.0882, 0.9552, 0.2631], ["O", 0.4778, 0.1983, 0.3064], ["O", 0.4787, 0.7331, 0.7903], ["O", 0.0225, 0.3653, 0.78], ["O", 0.6616, 0.9773, 0.633], ["O", 0.7057, 0.2109, 0.5431], ["P", 0.7062, 0.3205, 0.822], ["O", 0.6049, 0.9657, 0.7296], ["H", 0.2531, 0.3743, 0.2496], ["H", 0.4618, 0.787, 0.233], ["H", 0.1816, 0.5304, 0.2577], ["H", 0.5756, 0.4964, 0.2246], ["H", 0.4149, 0.0148, 0.9111], ["H", 0.119, 0.5929, 0.8819], ["H", 0.7199, 0.9464, 0.8942], ["H", 0.9105, 0.7309, 0.8945]]}, "structure_after_r2scan": {"lattice_angstrom": [[11.424, 0.0, 0.0], [-5.712, 9.894, 0.0], [0.0, 0.0, 24.441]], "sites_fractional": [["W", 0.1172, 0.6336, 0.0596], ["Se", 0.7853, 0.2997, 0.9911], ["Se", 0.7848, 0.3012, 0.1282], ["W", 0.2869, 0.9676, 0.0581], ["Se", 0.9517, 0.6334, 0.9905], ["Se", 0.9514, 0.6353, 0.1276], ["W", 0.1186, 0.1344, 0.0589], ["Se", 0.7848, 0.8012, 0.9906], ["Se", 0.7843, 0.7984, 0.1264], ["W", 0.2853, 0.4683, 0.0598], ["Se", 0.9501, 0.134, 0.9914], ["Se", 0.9521, 0.1328, 0.1282], ["W", 0.4509, 0.7991, 0.0594], ["Se", 0.1174, 0.4664, 0.9915], ["Se", 0.1181, 0.4676, 0.1282], ["W", 0.4509, 0.3008, 0.059], ["Se", 0.1204, 0.9691, 0.9897], ["Se", 0.1222, 0.9681, 0.1256], ["W", 0.617, 0.6332, 0.0584], ["Se", 0.2844, 0.3029, 0.9915], ["Se", 0.2846, 0.3005, 0.128], ["W", 0.7847, 0.9673, 0.0596], ["Se", 0.4505, 0.6333, 0.9903], ["Se", 0.4527, 0.6339, 0.1279], ["W", 0.6188, 0.1344, 0.0597], ["Se", 0.2835, 0.7975, 0.991], ["Se", 0.2847, 0.8011, 0.1276], ["W", 0.7856, 0.4673, 0.0589], ["Se", 0.4541, 0.1365, 0.9911], ["Se", 0.4509, 0.1337, 0.1276], ["W", 0.9534, 0.8016, 0.0583], ["Se", 0.618, 0.4668, 0.9903], ["Se", 0.6183, 0.4667, 0.1265], ["W", 0.9508, 0.2998, 0.0601], ["Se", 0.6175, 0.9669, 0.9914], ["Se", 0.6176, 0.9666, 0.128], ["Y", 0.8677, 0.1635, 0.5858], ["Y", 0.3299, 0.0403, 0.4423], ["O", 0.898, 0.5301, 0.6818], ["P", 0.5786, 0.6639, 0.7905], ["O", 0.8703, 0.2912, 0.6541], ["O", 0.5082, 0.0427, 0.4866], ["O", 0.0562, 0.6968, 0.3495], ["Y", 0.8936, 0.7137, 0.6996], ["O", 0.2668, 0.2383, 0.693], ["Y", 0.9116, 0.2159, 0.8381], ["O", 0.4839, 0.292, 0.6509], ["P", 0.6445, 0.6794, 0.6143], ["Y", 0.375, 0.6407, 0.7025], ["P", 0.7612, 0.5601, 0.4862], ["O", 0.0588, 0.1478, 0.8691], ["Y", 0.3826, 0.4149, 0.6099], ["O", 0.617, 0.5226, 0.4978], ["O", 0.751, 0.3899, 0.7661], ["O", 0.917, 0.1022, 0.7695], ["O", 0.8647, 0.3938, 0.8516], ["O", 0.3366, 0.4545, 0.5287], ["O", 0.8136, 0.6341, 0.3507], ["O", 0.0659, 0.4556, 0.4412], ["Y", 0.4161, 0.4113, 0.4499], ["P", 0.4854, 0.0712, 0.3166], ["O", 0.7579, 0.977, 0.8562], ["O", 0.1329, 0.5579, 0.2841], ["O", 0.343, 0.8883, 0.7758], ["O", 0.455, 0.2375, 0.7503], ["O", 0.5975, 0.5919, 0.2445], ["O", 0.1436, 0.6497, 0.5683], ["Y", 0.5311, 0.9485, 0.8152], ["O", 0.9724, 0.926, 0.7234], ["O", 0.0242, 0.1473, 0.5208], ["O", 0.9519, 0.1972, 0.3606], ["Y", 0.049, 0.4964, 0.6338], ["O", 0.1717, 0.1175, 0.2678], ["O", 0.3582, 0.697, 0.3656], ["Y", 0.8776, 0.3754, 0.4829], ["Y", 0.9969, 0.837, 0.3994], ["O", 0.6888, 0.1736, 0.8186], ["O", 0.8616, 0.9425, 0.4208], ["O", 0.3905, 0.7091, 0.2534], ["O", 0.4287, 0.853, 0.6652], ["Y", 0.191, 0.8583, 0.8379], ["Y", 0.1044, 0.023, 0.6502], ["O", 0.7618, 0.4646, 0.4414], ["P", 0.6565, 0.094, 0.4955], ["O", 0.9734, 0.9188, 0.2193], ["Y", 0.2035, 0.5359, 0.5112], ["O", 0.3985, 0.9586, 0.8791], ["O", 0.3174, 0.2276, 0.8771], ["O", 0.3506, 0.727, 0.4681], ["O", 0.8414, 0.7126, 0.4702], ["O", 0.9774, 0.8097, 0.8699], ["O", 0.3053, 0.0524, 0.6814], ["Y", 0.0516, 0.1488, 0.4258], ["O", 0.628, 0.1293, 0.3415], ["O", 0.5655, 0.1116, 0.6683], ["O", 0.461, 0.9794, 0.2682], ["O", 0.2147, 0.2053, 0.5896], ["O", 0.6987, 0.992, 0.5164], ["O", 0.2304, 0.4488, 0.659], ["O", 0.4583, 0.2533, 0.4185], ["O", 0.2695, 0.4106, 0.2957], ["O", 0.0784, 0.9768, 0.5574], ["O", 0.1574, 0.0378, 0.8156], ["Y", 0.71, 0.3326, 0.6749], ["Y", 0.7464, 0.0157, 0.3597], ["O", 0.3726, 0.9794, 0.3592], ["O", 0.7473, 0.7673, 0.6592], ["O", 0.9918, 0.9027, 0.3151], ["P", 0.1919, 0.1754, 0.8415], ["O", 0.0027, 0.3753, 0.5533], ["Y", 0.3047, 0.2433, 0.3351], ["Y", 0.4651, 0.3753, 0.817], ["Y", 0.9239, 0.93, 0.8161], ["O", 0.1723, 0.8982, 0.2567], ["Y", 0.6974, 0.8113, 0.4755], ["O", 0.5738, 0.5931, 0.8438], ["P", 0.9165, 0.5966, 0.3229], ["O", 0.0587, 0.8104, 0.6405], ["O", 0.1369, 0.8535, 0.4669], ["O", 0.0544, 0.7514, 0.7615], ["O", 0.9723, 0.1129, 0.6517], ["Y", 0.0951, 0.2718, 0.7201], ["Y", 0.8042, 0.7549, 0.2677], ["O", 0.7487, 0.1661, 0.4447], ["O", 0.6302, 0.5393, 0.6152], ["O", 0.1307, 0.644, 0.8489], ["O", 0.1773, 0.6222, 0.7085], ["Y", 0.2622, 0.7853, 0.2962], ["Y", 0.4831, 0.6186, 0.3127], ["Y", 0.0928, 0.4148, 0.3543], ["O", 0.8502, 0.5481, 0.532], ["Y", 0.004, 0.5368, 0.7749], ["O", 0.6174, 0.3381, 0.8541], ["P", 0.5689, 0.9821, 0.6721], ["O", 0.4983, 0.6419, 0.4278], ["O", 0.8715, 0.4493, 0.3384], ["Y", 0.6357, 0.3677, 0.3628], ["Y", 0.0481, 0.7628, 0.5438], ["Y", 0.2304, 0.8339, 0.7011], ["O", 0.6942, 0.7574, 0.5613], ["O", 0.5001, 0.652, 0.6301], ["O", 0.502, 0.4502, 0.3537], ["O", 0.1663, 0.0604, 0.3913], ["O", 0.6806, 0.8211, 0.3138], ["O", 0.5695, 0.8767, 0.4168], ["O", 0.9056, 0.6219, 0.2625], ["O", 0.2328, 0.2851, 0.7965], ["P", 0.4376, 0.7383, 0.4197], ["Y", 0.8052, 0.9644, 0.702], ["P", 0.1418, 0.1258, 0.5384], ["O", 0.727, 0.7638, 0.773], ["O", 0.2292, 0.3421, 0.401], ["O", 0.2414, 0.1633, 0.4913], ["P", 0.383, 0.2049, 0.6954], ["O", 0.5035, 0.5483, 0.7471], ["P", 0.0853, 0.9643, 0.2634], ["O", 0.4733, 0.1996, 0.3052], ["O", 0.4948, 0.7362, 0.7905], ["O", 0.0389, 0.3705, 0.7793], ["O", 0.6769, 0.9843, 0.6337], ["O", 0.7167, 0.2094, 0.54], ["P", 0.7244, 0.3234, 0.824], ["O", 0.6195, 0.9702, 0.7303], ["H", 0.2426, 0.394, 0.2577], ["H", 0.464, 0.7864, 0.2355], ["H", 0.1804, 0.5451, 0.2543], ["H", 0.5738, 0.5095, 0.2254], ["H", 0.4259, 0.0227, 0.9088], ["H", 0.1255, 0.594, 0.8813], ["H", 0.7388, 0.9467, 0.8938], ["H", 0.924, 0.7303, 0.8917]]}, "definitions": "The barrier for holes is the channel's valence edge less the insulator's, and that for electrons is the insulator's conduction edge less the channel's. By our own rule, the glass's valence edge passes over one filled level for every 20 anions, which in oxides usually puts it 0.2 to 0.7 eV under the highest, and with nitrogen can put it further. Its conduction edge passes over up to as many empty levels that are spread over fewer than ten atoms.", "run_times": ["r²SCAN and HSE06 on the channel in our DFT code, 2 runs (3 to 12 atoms): 24 to 45 s each on 16 vCPUs (AMD EPYC, Intel Xeon).", "melt, quench and vibrations of the glass with PET-MAD, 6 runs (101 atoms): 1,452 to 2,289 s each on 4 vCPUs (AMD EPYC).", "r²SCAN relaxation of the glass in our DFT code, 6 runs (101 atoms): 129 to 437 s each on 16 vCPUs (AMD EPYC).", "levels of the glass in our DFT code, once with HSE06 and twice with dielectric-dependent PBE0, 6 runs (101 atoms): 184 to 382 s each on 16 vCPUs (AMD EPYC).", "melt and quench of the film with PET-MAD, 16 runs (135 atoms): 2,142 to 3,860 s each on 4 vCPUs (AMD EPYC).", "relaxation of the sheet on the film with PET-MAD and D3, 16 runs (171 atoms): 523 to 756 s each on 4 vCPUs (AMD EPYC).", "r²SCAN+rVV10 relaxation of the stack in our DFT code, 16 runs (171 atoms): 76 to 296 s each on 16 vCPUs (AMD EPYC, Intel Xeon)."]}